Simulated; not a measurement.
{"formula": "LiMoO2(AsO4)", "space_group": "Pna2_1", "property": "effective masses", "method": {"name": "r²SCAN without spin–orbit coupling or phonons, as the bare bands' conductivity masses, averaged over each edge's carriers at 300 K", "program": "The DFT code and BoltzTraP2 26.3.1"}, "notes": ["A carrier's mass is the harmonic mean over directions.", "The distance to the next band is the least at one k-point, among the states within 0.1 eV of the edge.", "Coordinates of k are in the reciprocal axes of the conventional cell.", "The remaining notes are on the crystal's structure and ground state.", "The gap in r²SCAN is typically 20 to 30% too narrow, by our tests."], "caution": "Some of these results are doubtful; see the notes after them.", "values": {"electron_mass_mₑ": 6.4, "electron_masses_by_direction_mₑ": {"along c": 4.5, "along b": 6.0, "along a": 13}, "electron_density_of_states_mass_mₑ": 9.0, "effective_density_of_conduction_states_at_300_K_per_cm3": 6.7e+20, "conduction_bottom_at": "near k = (0, 0.39, 0)", "distance_to_the_next_conduction_band_eV": 0.0, "hole_mass_mₑ": 4.4, "hole_masses_by_direction_mₑ": {"along b": 2.5, "along a": 6.7, "along c": 7.9}, "hole_density_of_states_mass_mₑ": 4.5, "effective_density_of_valence_states_at_300_K_per_cm3": 2.4e+20, "valence_top_at": "Γ", "distance_to_the_next_valence_band_eV": 0.0}, "structure": {"cell": {"a": 9.387, "b": 4.915, "c": 8.906}, "sites": [["Li", "4a", 0.1218, 0.1035, 0], ["Mo", "4a", 0.1617, 0.1093, 0.3539], ["As", "4a", 0.0512, 0.4006, 0.6729], ["O", "4a", 0.0044, 0.7942, 0.3164], ["O", "4a", 0.0145, 0.2383, 0.5075], ["O", "4a", 0.0229, 0.2895, 0.179], ["O", "4a", 0.2334, 0.4438, 0.6798], ["O", "4a", 0.2458, 0.9049, 0.8556], ["O", "4a", 0.2503, 0.9203, 0.4827]], "relaxed_in": "r²SCAN", "starting_structure": "a measured one from the Crystallography Open Database"}, "ground_state": {"method": "r²SCAN", "program": "dft", "energy_above_hull_meV_per_atom": 18, "magnetic_order": "none"}, "notes_on_the_results": {"on_the_method": {"known_error": "We have no test on bands as narrow as its electrons' and holes', whose masses depend strongly on the functional, and whose real carriers often hop as small polarons."}}, "run_times": {"this_property": ["r²SCAN single point with band energies, 5 runs (36 atoms, 24 k-points): from 21 s (bands at 36 k-points) to 2.0 min (bands at 320 k-points) on 16 vCPUs (AMD EPYC), summing to 6.7 min.", "r²SCAN single point with band energies, 2 runs (36 atoms, 24 k-points): 20 s (bands at 1 k-point) and 24 s (bands at 4 k-points) on 4 vCPUs (AMD EPYC).", "BoltzTraP2, band interpolation and Boltzmann transport (36 atoms, 12 bands, 462 irreducible k-points): 13 s on 4 vCPUs (AMD EPYC).", "Together these used 1.8 vCPU-hours."]}}